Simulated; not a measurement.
{"formula": "GdS2", "space_group": "P2_1/c", "property": "electronic permittivity and Born charges", "method": {"name": "HSE06 perturbation theory, with the ions held, on the structure from r²SCAN, in its magnetic order", "program": "dft", "known_error": "In our tests of HSE06 on 15 magnetic insulators, beside four in which it gave no value or didn't finish, the electronic permittivity was typically 6% from the measured one, and no crystal's mean error was much over 10%, except in two compounds of Eu, whose values were 20 and 51% too high."}, "notes": ["The indices and the reflectance, at normal incidence, hold well below the gap and above the vibrations, and the polarisability is by Clausius and Mossotti's relation. A single permittivity is a mean over directions, and the single index and the reflectance follow from the mean electronic permittivity. The principal indices are listed lowest first, and the birefringence is their spread.", "Tensors have x along a and y in the plane of a and b, and a Born tensor is that of the atom at its site's listed position, with a row for each direction of the field. An element's sites are numbered in the structure's order.", "The structure's stability wasn't tested in HSE06.", "The remaining notes are on the crystal's structure and ground state.", "r²SCAN can choose the wrong magnetic order, or give one to a crystal that really has none."], "caution": "Some of these results are doubtful; see the notes after them.", "structure": {"cell": {"a": 7.956, "b": 3.952, "c": 7.915, "beta": 90.15}, "sites": [["Gd", "4e", 0.2243, 0.2112, 0.3706], ["S", "4e", 0.1321, 0.7377, 0.1257], ["S", "4e", 0.4967, 0.6584, 0.3906]], "relaxed_in": "r²SCAN", "starting_structure": "a calculated one from the Materials Project"}, "values": {"electronic_permittivity": 7.88, "refractive_index": 2.81, "principal_refractive_indices": [2.638, 2.778, 2.993], "birefringence": 0.355, "reflectance_below_the_gap": 0.225, "electronic_polarisability_Å3_per_formula_unit": 10.3, "electronic_permittivity_tensor": [[6.96, 0, 0.08], [0, 7.72, 0], [0.08, 0, 8.95]], "born_charges_e": [{"site": "Gd", "mean": 4.04, "tensor": [[4.22, 0.32, 0.14], [0.16, 3.94, 0.32], [0.13, 0.01, 3.95]]}, {"site": "S1", "mean": -2.6, "tensor": [[-2.2, -0.04, -0.02], [0.09, -2.77, -0.12], [-0.05, -0.21, -2.84]]}, {"site": "S2", "mean": -1.43, "tensor": [[-2.02, -0.3, -0.12], [-0.27, -1.18, -0.92], [-0.08, -1.13, -1.1]]}]}, "ground_state": {"method": "r²SCAN", "program": "dft", "energy_above_hull_meV_per_atom": 5, "magnetic_order": "antiferromagnetic"}, "notes_on_the_results": {"notes": ["Those differ slightly, which adds to the error of any difference between the runs, and can by itself fail a check.", "The field's first k-mesh was too coarse, so HSE06's response is from a finer one.", "Where the gap without exact exchange is narrow or closed, as it is here, HSE06's electronic permittivity can be far off.", "The remaining notes are on the crystal's structure and ground state.", "At its size, the gap in r²SCAN is typically 20 to 40% too narrow, by our tests, and can be under half the real one."]}, "run_times": {"this_property": ["HSE06 single point (12 atoms, 36 k-points, spin-polarised): 55 s on 16 vCPUs (AMD EPYC).", "HSE06 DFPT permittivity and Born charges with their ground state (12 atoms, 36 k-points, spin-polarised): 23 min on 32 vCPUs (AMD EPYC).", "PBEsol single point (12 atoms, 40 k-points, spin-polarised): 19 s on 4 vCPUs (Intel Xeon Platinum 8259CL).", "PBEsol single point (12 atoms, 168 k-points, spin-polarised): 13 s on 16 vCPUs (AMD EPYC).", "PBEsol single point with band energies, 4 runs (12 atoms, 168 k-points, spin-polarised): from 13 s (bands at 20 k-points) to 32 s (bands at 167 k-points) on 16 vCPUs (AMD EPYC), summing to 76 s.", "HSE06 DFPT permittivity and Born charges with their ground state (12 atoms, 150 k-points, further k-points of its own for the field's response, spin-polarised): 23 min on 32 vCPUs (AMD EPYC).", "Together these used 25 vCPU-hours."]}}